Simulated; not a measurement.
{"formula": "Zr3SnN", "space_group": "Cmcm", "property": "orbital make-up of the electronic states", "method": {"name": "r²SCAN, with Löwdin's projections of the states", "program": "our DFT code", "known_error": "In our tests on 61 crystals, our DFT code and VASP agreed within 0.05 eV on a centre and 1 point on a share nine times in ten, but another choice of orbitals often changes a share by 10 to 60% of itself, and typically moves a centre by 0.1 eV, or by 0.3 for an early metal's d and 0.7 for a metal's p."}, "notes": ["Our DFT code projects the states on free atoms' orbitals, made orthogonal by Löwdin's method, and our own script averages over energy, so counts and shares are approximate.", "A shell's centre is the mean energy of the middle 80% of its filled states, over all its element's atoms, and its marks are the means around their 10% and 90% points. Its count includes its share of the bonds, so a formally empty shell has one too.", "What a shell has below the lowest energy that is counted, as in the 2s bands of N, O and F, is left out, so its count can be short.", "Energies are from the Fermi level, and states are counted down to −12 eV, or −17 for Sn 5s. A shell may have gaps between its marks, so its centre is a mean and needn't be a level. Weight in a distant band can pull a mark far out, and the centre too.", "Densities of states are of both spins, and are converged to about 5%, except beside narrow peaks and in dips. Those at the Fermi level are averaged over about 0.1 eV, so beside a steep edge they take in its tail.", "The rest of the states lies in shells that aren't named, such as most elements' outer s, or in no orbital, as between the atoms. Most metals' empty p shells aren't projected on, so their neighbours' counts and shares take in part of that weight.", "These states are calculated without spin–orbit coupling, which would split Sn 5p."], "structure": {"cell": {"a": 3.47, "b": 11.777, "c": 8.99}, "sites": [["Zr", "4c", 0, 0.0429, 0.25], ["Zr", "8f", 0, 0.378, 0.0411], ["Sn", "4c", 0, 0.7476, 0.25], ["N", "4a", 0, 0, 0]], "relaxed_in": "r²SCAN", "starting_structure": "a calculated one from the Alexandria database"}, "values": {"filled_shells": {"Zr 4d": {"electrons_per_atom": 2.9, "centre_eV": -2.28, "lower_mark_eV": -5.7, "upper_mark_eV": -0.4}, "Sn 5s": {"electrons_per_atom": 1.3, "centre_eV": -8.23, "lower_mark_eV": -9.2, "upper_mark_eV": -5.5}, "Sn 5p": {"electrons_per_atom": 3.0, "centre_eV": -2.94, "lower_mark_eV": -4.8, "upper_mark_eV": -1.4}, "N 2p": {"electrons_per_atom": 4.1, "centre_eV": -5.03, "lower_mark_eV": -5.8, "upper_mark_eV": -3.6}}, "states_at_the_fermi_level_per_eV_per_atom": 0.39, "mean_states_per_eV_per_atom_in_ranges_from_the_fermi_level": {"−1.5 to 0 eV": 0.6, "−0.3 to 0 eV": 0.42, "0 to 0.3 eV": 0.46, "0 to 1.5 eV": 0.57}, "shares_at_the_fermi_level_percent": {"Zr 4d": 85, "Sn 5p": 8, "N 2p": 2, "the rest": 5}, "states_at_the_fermi_level_per_eV_per_atom_of_its_element": {"Zr 4d": 0.55, "Sn 5s": 0.009, "Sn 5p": 0.16, "N 2p": 0.035}}, "ground_state": {"method": "r²SCAN", "program": "our DFT code", "energy_above_hull_meV_per_atom": 0, "magnetic_order": "none"}, "notes_on_the_results": {"notes": ["Within 1.5 eV of the Fermi level the density of states, per eV and atom and averaged over about 0.1 eV, is highest (0.82) at −1.15 eV. It stays above half of that from −1.58 to −0.12 eV, which reaches beyond those 1.5 eV. Within 1.5 eV of the Fermi level it is lowest (0.38) at −0.05 eV."]}, "run_times": {"this_property": ["Our DFT code, r²SCAN single point with density of states (10 atoms, 484 k-points, 3,200-point k-mesh for the density of states): 40 s on 16 vCPUs (AMD EPYC)."]}}